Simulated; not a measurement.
{"formula": "C20H14MnO10", "space_group": "P-1", "property": "orbital make-up of the electronic states", "method": {"name": "r²SCAN+rVV10, with Löwdin's projections of the states", "program": "our DFT code", "known_error": "In our tests on 61 crystals, our DFT code and VASP agreed within 0.05 eV on a centre and 1 point on a share nine times in ten, but another choice of orbitals often changes a share by 10 to 60% of itself, and typically moves a centre by 0.1 eV, or by 0.3 for an early metal's d and 0.7 for a metal's p."}, "notes": ["Our DFT code projects the states on free atoms' orbitals, made orthogonal by Löwdin's method, and our own script averages over energy, so counts and shares are approximate.", "A shell's centre is the mean energy of the middle 80% of its filled states, over all its element's atoms, and its marks are the means around their 10% and 90% points. Its count includes its share of the bonds, so a formally empty shell has one too.", "Energies are from the valence-band top, and states are counted down to −12 eV. A shell may have gaps between its marks, so its centre is a mean and needn't be a level. Weight in a distant band can pull a mark far out, and the centre too.", "The shares of the highest filled and the lowest empty state are means over any states that are degenerate with them. Those within 0.3 eV can differ, since a flatter band nearby can outweigh that state.", "The rest of the states lies in shells that aren't named, such as most elements' outer s, or in no orbital, as between the atoms. Most metals' empty p shells aren't projected on, so their neighbours' counts and shares take in part of that weight.", "The remaining notes are on the crystal's structure and ground state.", "Without a U, the gap in r²SCAN+rVV10 of a compound with moments on an open d shell can be several times too narrow.", "r²SCAN+rVV10 can choose the wrong magnetic order, or give one to a crystal that really has none."], "caution": "Some of these results are doubtful; see the notes after them.", "structure": {"cell": {"a": 6.58, "b": 6.721, "c": 10.326, "alpha": 94.7, "beta": 90.73, "gamma": 112.52}, "sites": [["Mn", "1a", 0, 0, 0], ["H", "2i", 0.1253, 0.6791, 0.9226], ["H", "2i", 0.1321, 0.4198, 0.0755], ["H", "2i", 0.0893, 0.6876, 0.4589], ["H", "2i", 0.1655, 0.6853, 0.6962], ["H", "2i", 0.1567, 0.1937, 0.3752], ["H", "2i", 0.2233, 0.7068, 0.233], ["H", "2i", 0.4573, 0.2514, 0.2225], ["C", "2i", 0.2274, 0.1916, 0.756], ["C", "2i", 0.2519, 0.7105, 0.4969], ["C", "2i", 0.2951, 0.71, 0.628], ["C", "2i", 0.3222, 0.2228, 0.4105], ["C", "2i", 0.3684, 0.2246, 0.5421], ["C", "2i", 0.3863, 0.7339, 0.2727], ["C", "2i", 0.4201, 0.7414, 0.409], ["C", "2i", 0.4459, 0.2379, 0.8092], ["C", "2i", 0.4898, 0.2481, 0.953], ["C", "2i", 0.4918, 0.2561, 0.326], ["O", "2i", 0.007, 0.2975, 0.1055], ["O", "2i", 0.0585, 0.1542, 0.8161], ["O", "2i", 0.2, 0.1904, 0.6243], ["O", "2i", 0.3232, 0.6242, 0.0015], ["O", "2i", 0.3422, 0.1273, 0.02]], "relaxed_in": "r²SCAN+rVV10", "starting_structure": "a measured one from the Crystallography Open Database"}, "values": {"filled_shells": {"Mn 3d": {"electrons_per_atom": 5.2, "centre_eV": -1.89, "lower_mark_eV": -5.2, "upper_mark_eV": -0.2}, "H 1s": {"electrons_per_atom": 0.5, "centre_eV": -7.36, "lower_mark_eV": -10.0, "upper_mark_eV": -4.8}, "C 2p": {"electrons_per_atom": 2.3, "centre_eV": -6.32, "lower_mark_eV": -9.9, "upper_mark_eV": -2.6}, "O 2p": {"electrons_per_atom": 4.5, "centre_eV": -5.56, "lower_mark_eV": -9.2, "upper_mark_eV": -2.7}}, "shares_within_0.3_eV_of_the_valence_band_top_percent": {"Mn 3d": 65, "O 2p": 29, "C 2p": 2, "the rest": 4}, "shares_within_0.3_eV_of_the_conduction_band_bottom_percent": {"C 2p": 80, "O 2p": 16, "Mn 3d": 1, "the rest": 3}, "shares_of_the_highest_filled_state_percent": {"Mn 3d": 64, "O 2p": 30, "C 2p": 1, "the rest": 4}, "shares_of_the_lowest_empty_state_percent": {"C 2p": 81, "O 2p": 16, "the rest": 3}, "other_spins_edge_below_the_valence_band_top_eV": 2.02, "other_spins_edge_above_the_conduction_band_bottom_eV": 0.03, "top_and_bottom_have_opposite_spins": false}, "ground_state": {"method": "r²SCAN+rVV10", "program": "our DFT code", "energy_above_hull_meV_per_atom": 192, "magnetic_order": "ferromagnetic", "kind_of_order_is_decided_in_this_method": false}, "notes_on_the_results": {"notes": ["What a shell has below the lowest energy that is counted, as in the 2s bands of N, O and F, is left out, so its count can be short. That limit may run through a band here, so the marks and centres of H 1s may depend on it.", "The remaining notes are on the crystal's structure and ground state.", "Its volume ends 6% smaller than in the measured structure from which it began. The calculation leaves out thermal and zero-point expansion.", "The magnetic order is undecided, since the lowest states are too close to rank with confidence.", "The gap depends on the order: in r²SCAN+rVV10 and on the same k-points, another state, with opposed spins and no net moment, has a gap that is 0.06 eV wider."]}, "run_times": {"this_property": ["Our DFT code, r²SCAN+rVV10 single point with density of states (45 atoms, 75 k-points, 486-point k-mesh for the density of states, spin-polarised): 3.4 min on 16 vCPUs (AMD EPYC)."]}}